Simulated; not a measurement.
{"formula": "TaNbO4", "space_group": "I4_1md", "property": "orbital make-up of the electronic states", "method": {"name": "r²SCAN, with Löwdin's projections of the states", "program": "our DFT code", "known_error": "In our tests on 61 crystals, our DFT code and VASP agreed within 0.05 eV on a centre and 1 point on a share nine times in ten, but another choice of orbitals often changes a share by 10 to 60% of itself, and typically moves a centre by 0.1 eV, or by 0.3 for an early metal's d and 0.7 for a metal's p."}, "notes": ["Our DFT code projects the states on free atoms' orbitals, made orthogonal by Löwdin's method, and our own script averages over energy, so counts and shares are approximate.", "A shell's centre is the mean energy of the middle 80% of its filled states, over all its element's atoms, and its marks are the means around their 10% and 90% points. Its count includes its share of the bonds, so a formally empty shell has one too.", "What a shell has below the lowest energy that is counted, as in the 2s bands of N, O and F, is left out, so its count can be short.", "Energies are from the valence-band top, and states are counted down to −12 eV. A shell may have gaps between its marks, so its centre is a mean and needn't be a level. Weight in a distant band can pull a mark far out, and the centre too.", "The shares of the highest filled and the lowest empty state are means over any states that are degenerate with them. Those within 0.3 eV can differ, since a flatter band nearby can outweigh that state.", "The rest of the states lies in shells that aren't named, such as most elements' outer s, or in no orbital, as between the atoms. Most metals' empty p shells aren't projected on, so their neighbours' counts and shares take in part of that weight.", "These states are calculated without spin–orbit coupling, which would split Ta 5d."], "caution": "The crystal's structure or ground state is in some doubt; see the notes after the results.", "values": {"filled_shells": {"Ta 5d": {"electrons_per_atom": 2.6, "centre_eV": -5.6, "lower_mark_eV": -8.4, "upper_mark_eV": -0.4}, "Nb 4d": {"electrons_per_atom": 2.9, "centre_eV": -4.33, "lower_mark_eV": -7.7, "upper_mark_eV": -0.3}, "O 2p": {"electrons_per_atom": 4.9, "centre_eV": -5.6, "lower_mark_eV": -7.9, "upper_mark_eV": -3.7}}, "shares_within_0.3_eV_of_the_valence_band_top_percent": {"Nb 4d": 49, "Ta 5d": 34, "O 2p": 14, "the rest": 3}, "shares_within_0.3_eV_of_the_conduction_band_bottom_percent": {"Nb 4d": 59, "Ta 5d": 26, "O 2p": 12, "the rest": 2}, "shares_of_the_highest_filled_state_percent": {"Nb 4d": 47, "Ta 5d": 36, "O 2p": 15, "the rest": 2}, "shares_of_the_lowest_empty_state_percent": {"Nb 4d": 58, "Ta 5d": 28, "O 2p": 11, "the rest": 2}}, "structure": {"cell": {"a": 6.912, "c": 5.933}, "sites": [["Ta", "4a", 0, 0, 0], ["Nb", "4a", 0, 0, 0.4636], ["O", "8b", 0, 0.2107, 0.7367], ["O", "8b", 0, 0.2198, 0.2127]], "relaxed_in": "r²SCAN", "starting_structure": "a guess, made by putting other elements into another crystal's structure, and relaxing or resizing it with learned potentials"}, "ground_state": {"method": "r²SCAN", "program": "our DFT code", "energy_above_hull_meV_per_atom": 81, "magnetic_order": "none"}, "notes_on_the_results": {"notes": ["The remaining notes are on the crystal's structure and ground state.", "Another structure of this formula, one from OQMD in space group C2/m, lies 24 meV per atom below the crystal.", "In r²SCAN, a gap as narrow as this crystal's is often half the real one, or less."]}, "run_times": {"this_property": ["Our DFT code, r²SCAN single point with density of states (12 atoms, 7×7×7 k-mesh, 12×12×12 k-mesh for the density of states): 19 s on 16 vCPUs (AMD EPYC)."]}}